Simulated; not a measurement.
{"formula": "HfRhAl", "space_group": "Pnma", "property": "electric field gradients and quadrupole couplings", "method": {"name": "r²SCAN", "program": "dft", "known_error": "In our tests on 74 crystals, 83 quadrupole couplings of various elements lay typically 10% from the measured ones, and within 25% four times in five, though small ones can be far off."}, "notes": ["The gradients are for atoms at rest. Vzz is the tensor's principal value of largest size. A coupling is the size of eQVzz/h, for the isotope's tabulated quadrupole moment Q (Stone, IAEA, INDC(NDS)-0833, 2021).", "Spin–orbit coupling is left out, which can move the gradients at and beside Hf. In our tests it moved some heavy elements' by next to nothing, and Bi's in Bi₂Se₃ by over half."], "caution": "Some of these results are doubtful; see the notes after them.", "structure": {"cell": {"a": 6.604, "b": 4.27, "c": 7.156}, "sites": [["Hf", "4c", 0.0124, 0.25, 0.194], ["Rh", "4c", 0.3386, 0.25, 0.943], ["Al", "4c", 0.2092, 0.25, 0.6134]], "relaxed_in": "r²SCAN", "starting_structure": "a calculated one from the Open Quantum Materials Database"}, "values": {"sites": {"Hf": {"Vzz_1e21_V_per_m2": -16.4, "asymmetry": 0.28, "isotope": "177Hf", "quadrupole_coupling_size_MHz": 1338, "highest_NQR_line_MHz": 284}, "Rh": {"Vzz_1e21_V_per_m2": -6.33, "asymmetry": 0.56}, "Al": {"Vzz_1e21_V_per_m2": 2.09, "asymmetry": 0.17, "Vzz_axis": "at 57° to its shortest bond (to Rh)", "isotope": "27Al", "quadrupole_coupling_size_MHz": 7.42, "highest_NQR_line_MHz": 2.21}}}, "ground_state": {"method": "r²SCAN", "program": "dft", "energy_above_hull_meV_per_atom": 50, "magnetic_order": "none"}, "notes_on_the_results": {"notes": ["By Löwdin's projections, Al's p orbital along the axis of Vzz holds 0.79 electrons, and the two across it 0.85 each on average. These counts move charge from anions to cations, so they compare only between sites with like neighbours, and to about 0.03 electron. In our tests an imbalance of under 0.2 electron followed the gradient poorly.", "At Hf and Rh, a coarser mesh of k-points may change the gradient by up to a quarter, or by 0.04 × 10²¹ V/m² where it is small.", "The remaining notes are on the crystal's structure and ground state.", "The crystal lies 50 meV per atom above another structure of this formula, one from our own calculations in space group Pnma too but with its atoms arranged differently."]}, "run_times": {"this_property": ["r²SCAN single point with electric field gradients, 2 runs (12 atoms): 11 s (450 k-points) and 15 s (924 k-points) on 16 vCPUs (AMD EPYC).", "r²SCAN single point (12 atoms, 450 k-points): 13 s on 16 vCPUs (AMD EPYC).", "Together these used 10 vCPU-minutes."]}}